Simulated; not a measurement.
{"formula": "Ce2Ni3Os", "space_group": "R-3m", "property": "Mössbauer parameters", "of": {"nucleus": "189Os"}, "method": {"name": "r²SCAN", "program": "dft", "known_error": "These runs use's own PAW data, which differ from the ground state's."}, "notes": ["The parameters are for atoms at rest. Velocities are for the γ ray of 36.2 keV. The coupling is eQVzz, for the ground level's tabulated quadrupole moment Q of +860 mb (Stone, IAEA, INDC(NDS)-0833, 2021).", "The isomer shift is against a source of ¹⁸⁹Ir, from the density at the nucleus by a straight line that is fitted to the measured shifts of 5 sites. So few sites, none of them in an alloy, make the known error itself unsure, and three of them are complex ions, which we calculated in salts of our own choice. We haven't compared this nucleus's calculated couplings with measured ones.", "Spin–orbit coupling is left out, which can move the gradients at and beside Ce and Os. In our tests it moved some heavy elements' by next to nothing, and Bi's in Bi₂Se₃ by over half.", "The remaining notes are on the crystal's structure and ground state.", "r²SCAN leaves the 4f electron of trivalent Ce at the Fermi level, which can make an insulator a metal. A partly filled 4f shell has several states in r²SCAN, and a calculation can end in one that is up to 0.1 eV per atom above the lowest."], "structure": {"cell": {"a": 5.014, "c": 13.025}, "sites": [["Ce", "6c", 0, 0, 0.3732], ["Ni", "9d", 0.5, 0, 0.5], ["Os", "3a", 0, 0, 0]], "relaxed_in": "r²SCAN", "starting_structure": "a calculated one from the Alexandria database"}, "values": {"sites": {"Os": {"isomer_shift_mm_per_s": -1.63, "quadrupole_coupling_mm_per_s": -23.84, "Vzz_1e21_V_per_m2": -33.5, "asymmetry": 0, "Vzz_axis": "along c"}}}, "ground_state": {"method": "r²SCAN", "program": "dft", "energy_above_hull_meV_per_atom": 3, "magnetic_order": "none"}, "notes_on_the_results": {"notes": ["By Löwdin's projections in the DFT code, Os's d orbitals hold 7.09 electrons, and dxy + dx²−y² − (dxz + dyz)/2 − dz² is +0.17, with z along the axis of Vzz. These counts move charge from anions to cations, so they compare only between sites with like neighbours, and to about 0.03 electron. A positive imbalance makes Vzz more positive, but uneven p orbitals, which aren't counted, often outweigh it."]}, "run_times": {"this_property": ["r²SCAN single point with electric field gradients (6 atoms, 16×16×16 k-mesh): 51 s on 4 vCPUs (Intel Xeon).", "r²SCAN single point with electric field gradients on a coarser k-mesh as a check (6 atoms, 13×13×13 k-mesh): 27 s on 4 vCPUs (Intel Xeon).", "r²SCAN single point (6 atoms, 1,024 k-points): 44 s on 4 vCPUs (Intel Xeon).", "Together these used 8.1 vCPU-minutes."]}}